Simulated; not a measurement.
{"formula": "WIr2Zn2", "space_group": "Cmmm", "property": "Bader charges", "method": {"name": "r²SCAN, with Bader's analysis of the density", "program": "our DFT code", "known_error": "In our tests on over 100 crystals, our DFT code's and VASP's mean charges of an element differed by 0.01 e in the median, and by about 0.3 e at most, in perchlorates, where our DFT code's match a calculation with all the electrons."}, "notes": ["A Bader charge is not an oxidation state: in a salt it's usually smaller, and in an alloy it also counts how the atoms share the space.", "Our own script averages the atoms' charges, and gives any maximum of the density on a bond between two like atoms of a non-metal or metalloid to those atoms.", "Electrons between the atoms, as in an electride, count as an atom's unless the density has a maximum there.", "The values leave out spin–orbit coupling."], "structure": {"cell": {"a": 2.802, "b": 18.719, "c": 2.836}, "sites": [["W", "2a", 0, 0, 0], ["Ir", "4j", 0, 0.4028, 0.5], ["Zn", "4i", 0, 0.1903, 0]], "relaxed_in": "r²SCAN", "starting_structure": "a calculated one from the Alexandria database"}, "values": {"mean_charges_e": {"W": 1.07, "Ir": -0.83, "Zn": 0.3}, "mean_basin_volumes_Å3": {"W": 12.5, "Ir": 17.4, "Zn": 13.6}}, "ground_state": {"method": "r²SCAN", "program": "our DFT code", "energy_above_hull_meV_per_atom": 61, "magnetic_order": "none"}, "run_times": {"this_property": ["Our DFT code, r²SCAN single point with Bader charges (5 atoms, 1,440 k-points): 24 s on 4 vCPUs (AMD EPYC)."]}}